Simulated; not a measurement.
{"formula": "BePuF5", "space_group": "C2/c", "property": "relaxed structure and formation energy", "method": {"name": "r²SCAN", "program": "dft", "known_error": "On compounds of Pa to Cm in our tests, with or without rVV10, it missed over 50 measured formation enthalpies by 0.07 to 0.08 eV per atom and 147 volumes by 2.2% on average."}, "notes": ["The values with spin–orbit coupling rest on a further run, with no atom moved and the spins started along c. All the others leave it out. With Pa to Cm we haven't tested the coupling's effect on the formation energy against measurement, and it can differ much between functionals and between programs.", "The hull is built from a list of measured and predicted phases of these elements, in the same method. Most of those were relaxed by a learned potential and then loosely by DFT, which in a few left the potential's cell as it was.", "In our tests the cohesive energies of Th to Cm missed by up to 1 eV per atom.", "The density takes Pu's mass number as 244.", "A label such as F1 counts that element's sites, in the structure's order.", "The formation energy is relative to hcp Be, distorted δ-Pu (not its usual form, antiferromagnetic in r²SCAN, unlike the real metal) and F₂ molecules.", "Our list of phases has no other structure of this formula, so none was compared.", "A partly filled 5f shell has several states in r²SCAN, and a calculation can end in one that is up to 0.1 eV per atom above the lowest, with another gap and another ranking of the magnetic orders.", "The moments on plutonium are the spins alone, without the orbital moment, which opposes the spin and is usually as large or larger. The real moments on plutonium, and their order, may be quite different, or they may vanish. With five 5f electrons plutonium's real moment is about 1 μB at most, and with six it is zero, so a larger spin here doesn't mean a larger real moment.", "Plutonium has no stable isotope, so this crystal is radioactive.", "With spin–orbit coupling a gap in r²SCAN is usually too narrow, so it needn't be nearer the real one than the gap without.", "r²SCAN can choose the wrong magnetic order, or give one to a crystal that really has none."], "caution": "Some of these results are doubtful; see the notes after them.", "values": {"formation_energy_eV_per_atom": -3.78, "energy_above_hull_meV_per_atom": 117, "cohesive_energy_eV_per_atom": 5.41, "band_gap_eV": 1.16, "gap_is_direct": false, "least_direct_gap_eV": 1.17, "density_g_per_cm3": 4.91, "volume_Å3_per_atom": 16.82, "magnetic_order": "ferromagnetic", "kind_of_order_is_decided_in_this_method": false, "net_moment_μB_per_formula_unit": 5.0, "formation_energy_with_spin_orbit_eV_per_atom": -3.761, "band_gap_with_spin_orbit_eV": 1.0, "dimensions_of_bonding": 3, "is_polar": false, "nearest_neighbours_Å": {"Be–F": 1.55, "Pu–F": 2.28}, "neighbours": {"Be": "4 F (2 at 1.55 and 2 at 1.56 Å) [BeF₄ tetrahedron]", "Pu": "6 F (2 at 2.28, 2 at 2.29 and 2 at 2.32 Å) [PuF₆ octahedron, angles 80 to 100°]", "F1": "2 Pu at 2.28 Å (151° apart)", "F2": "1 Be at 1.55 Å and 1 Pu at 2.29 Å", "F3": "1 Be at 1.56 Å and 1 Pu at 2.32 Å"}, "shortest_distances_of_other_pairs_Å": {"Be–Pu": 3.64}, "lowest_mixture_of_other_formulas": [{"formula": "PuF3", "space_group": "P6_3cm", "share_of_atoms": 0.571, "formation_energy_eV_per_atom": -4.194, "structure_is_by_analogy": true}, {"formula": "BeF2", "space_group": "P3_121", "share_of_atoms": 0.429, "formation_energy_eV_per_atom": -3.503, "structure_is_from": "the Materials Project"}], "energy_above_that_mixture_meV_per_atom": 117}, "structure": {"cell": {"a": 8.729, "b": 7.522, "c": 8.022, "beta": 116.61}, "sites": [["Be", "4e", 0, 0.1504, 0.25], ["Pu", "4c", 0.25, 0.25, 0], ["F", "4e", 0, 0.6736, 0.25], ["F", "8f", 0.0948, 0.2663, 0.1665], ["F", "8f", 0.1323, 0.0299, 0.4052]], "relaxed_in": "r²SCAN", "before_relaxation": {"source": "a calculated one from the Alexandria database", "space_group": "C2/c", "cell": {"a": 8.491, "b": 7.75, "c": 8.334, "beta": 116.96}, "sites": [["Be", "4e", 0, 0.1423, 0.25], ["Pu", "4c", 0.25, 0.25, 0], ["F", "4e", 0, 0.6725, 0.25], ["F", "8f", 0.0942, 0.2561, 0.1647], ["F", "8f", 0.1405, 0.024, 0.3995]]}}, "notes_on_the_results": {"notes": ["DFT reaches this structure both by itself and after a learned potential has taken the relaxation's first steps. No distortion of lower symmetry was looked for, except any that an order of spins or orbitals brings, so the crystal may be unstable against one.", "Through its 4 F, Be shares corners with 4 Pu. Through its 6 F, Pu shares corners with 4 Be and 2 Pu (Pu–F–Pu 151°).", "The magnetic order is undecided, since the lowest states are too close to rank with confidence.", "The band gap is indirect, from Γ to the zone-boundary point k = (1, 0, 0). Both edges of the gap belong to the majority spin. The least direct gap within one spin lies at the zone-boundary point k = (1, 0, 0). r²SCAN puts the filled 5f levels of plutonium too high and the empty ones too low, so the real gap may be much wider than r²SCAN's, as it was by 1.5 to 2 eV in our tests of three dioxides. Here k is in the reciprocal axes of the conventional cell."]}, "run_times": {"relaxation_and_ground_state": ["The learned potential PET-OMat, first guess at the structure, which DFT may not use (14 atoms): 13 s on 4 vCPUs (Intel Xeon).", "r²SCAN single point, 9 runs (14 atoms, spin-polarised): from 32 s (45 k-points, light settings) to 1.8 min (36 k-points) on 4 vCPUs (Intel Xeon), summing to 7.5 min.", "r²SCAN single point, 11 runs (spin-polarised): from 24 s (28 atoms, 24 k-points, light settings) to 5.7 min (28 atoms, 144 k-points) on 16 vCPUs, summing to 16 min.", "r²SCAN relaxation, 3 runs (14 atoms, spin-polarised): from 27 s (45 k-points, 3 steps) to 4.0 min (36 k-points, 24 steps) on 16 vCPUs (Intel Xeon), summing to 5.8 min.", "r²SCAN single point with band energies, 2 runs (14 atoms, 288 k-points, spin-polarised): 53 s (bands at 107 k-points) and 79 s (bands at 30 k-points) on 16 vCPUs (Intel Xeon).", "r²SCAN single point with band energies (14 atoms, 32 k-points, bands at 15 k-points, spin-polarised): 44 s on 4 vCPUs (Intel Xeon).", "r²SCAN+SOC single point with band energies, 2 runs (14 atoms, 32 k-points): 73 s (bands at 15 k-points) and 5.0 min (with a search for the band edges over many further k-points) on 16 vCPUs (Intel Xeon).", "Together these used 8.6 vCPU-hours."]}}